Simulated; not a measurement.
{"formula": "PdCuAg", "space_group": "C2/m", "property": "optical response and colour of a metal", "method": {"name": "r²SCAN", "program": "dft", "known_error": "In our tests on 21 metals, its reflectance near 633 nm missed the measured one by 4 percentage points in the median, but by 19 to 28 in copper, TiN and AuAl₂, and in an earlier test by 38 in VN."}, "notes": ["The spectrum is that of independent particles, without local fields or spin–orbit coupling. The free electrons' damping isn't calculated, but taken as 0.1 eV. The transitions between bands are smeared by 0.1 eV, and their lifetimes, which would smooth peaks and dips, are left out.", "A reflectance is a flat surface's at normal incidence, and the colour is that of its mirror reflection in daylight. They and ε are means over polarisations. The film is free-standing and has that mean ε, and the sunlight is AM1.5G. The sphere is far smaller than the wavelength, and a value for a range is a mean over photon energy.", "r²SCAN puts the filled d bands of Cu and Ag too high, so any transitions from them begin too low, in a true metal by some tenths of an eV.", "The lowest plasmon is taken as the first energy at which ε₁ rises through zero with an ε₂ under 2, or under 5 if that zero is sharp."], "structure": {"cell": {"a": 8.759, "b": 3.928, "c": 5.495, "beta": 112.31}, "sites": [["Pd", "4i", 0.0145, 0, 0.2667], ["Cu", "4i", 0.3424, 0, 0.4195], ["Ag", "4i", 0.3265, 0, 0.9042]], "relaxed_in": "r²SCAN", "starting_structure": "a calculated one from the Alexandria database"}, "values": {"unscreened_plasma_energy_of_free_electrons_eV": 6.77, "least_unscreened_plasma_energy_over_polarisations_eV": 6.7, "polarisation_of_plasmon_and_onset": "none, as they are those of the mean ε", "lowest_plasmon_eV": null, "interband_onset_eV": null, "reflectance_percent": {"450 nm": 51, "550 nm": 59, "633 nm": 64, "650 nm": 64}, "permittivity_at_633_nm": {"ε1": -8.8, "ε2": 14}, "interband_ε2": {"0.5 eV": 25, "0.75 eV": 12, "1 eV": 12, "1.25 eV": 16, "1.5 eV": 17, "2 eV": 13, "3 eV": 9.1, "5 eV": 4.6}, "plasmonic_quality_−ε1/ε2_at_633_nm": 0.63, "colour_CIELAB": {"L*": 81, "a*": 2, "b*": 7, "C*": 7}, "sunlight_absorbed_by_an_opaque_piece_percent": 33, "daylight_through_a_10_nm_film_percent": 33, "width_of_hyperbolic_range_eV": 0.0, "absorption_of_a_small_sphere_in_water_um2_per_um3": {"400 to 700 nm": 23, "700 to 1350 nm": 5.5}, "mean_interband_ε2_from_800_to_2500_nm": 15}, "ground_state": {"method": "r²SCAN", "program": "dft", "energy_above_hull_meV_per_atom": 63, "magnetic_order": "none"}, "notes_on_the_results": {"notes": ["The free electrons' plasma energy is 6.77 eV (6.8 along b, 6.8 at 4° from a and 6.7 nearly perpendicular to the ab plane). The mean ε₁ first rises through zero at 6.95 eV, but with an ε₂ of 2.6 that is too damped to count as a plasmon. With such a loss a zero counts only if its width is under a fifth of its energy, and this one's width is 5.05 eV. The mean ε has no plasmon up to 24 eV.", "Up to 8 eV, the mean ε₂ of the transitions between bands has a local peak of 17 at 1.5 eV. It is already over 1 at 0.3 eV, the lowest energy that is looked at, so no onset is given.", "At 633 nm, depending on the polarisation, the reflectance runs from 62 to 65%, a contrast of 3 points.", "The absorption of a small sphere of it in water has no strong, clear peak between 0.5 and 5 eV, but rises to 100 μm² per μm³ by 5 eV. The sphere's plasmon needs ε₁ near −3.5 and a small ε₂.", "From 6.87 eV to 7.02 eV, ε₁ is negative for one polarisation and positive for another. But to count as hyperbolic it has to be larger in size than ε₂ in both, and no such range is 0.05 eV wide. Within that stretch it comes nearest at 6.94 eV, where ε is −0.09 + 2.7i at 28° from c and 0.09 + 2.5i at 51° from a."]}, "run_times": {"this_property": ["r²SCAN single point with independent-particle optics (6 atoms, 768 k-points, 384-point k-mesh for the optics, 96 bands, k·p interpolation between the k-points): 3.8 min on 4 vCPUs (Intel Xeon)."]}}